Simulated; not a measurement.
{"formula": "Th6Cd23", "space_group": "Fm-3m", "property": "relaxed structure and formation energy", "method": {"name": "r²SCAN", "program": "our DFT code", "known_error": "On alloys and other crystals with few anions or none in our tests, it missed measured formation enthalpies by 0.05 eV per atom and volumes by 1.5% on average. Its competing phases and elements may have used any of our builds. Put on one zero, their energies agreed within 0.13 meV per atom in nine of ten, but about one magnetic run in fifty ended in another state."}, "notes": ["A learned potential took the relaxation's first steps, and DFT finished it. No distortion of lower symmetry was looked for, except any that an order of spins or orbitals brings, so the crystal may be unstable against one.", "The values with spin–orbit coupling rest on a further run, with no atom moved and the spins started along c. All the others leave it out. In our tests on ThN and ThTe, the coupling raised the formation energy by 0.01 eV per atom in our DFT code, but by 0.06 and 0.03 in VASP.", "The hull is built from a list of measured and predicted phases of these elements, in the same method. Most of those were relaxed by a learned potential and then loosely by DFT, which in a few left the potential's cell as it was.", "In our tests the cohesive energies of Th to Cm missed by up to 1 eV per atom.", "The states at the Fermi level are averaged over about 0.1 eV.", "A label such as Cd1 counts that element's sites, in the structure's order.", "The formation energy is relative to fcc Th and hcp Cd.", "Our list of phases has no other structure of this formula, so none was compared.", "Thorium has no stable isotope, so this crystal is radioactive."], "caution": "Some of these results are doubtful; see the notes after them.", "values": {"formation_energy_eV_per_atom": -0.158, "energy_above_hull_meV_per_atom": 18, "cohesive_energy_eV_per_atom": 2.24, "band_gap_eV": 0.0, "states_at_fermi_level_per_eV_per_atom": 0.41, "unenhanced_sommerfeld_coefficient_mJ_per_K2_per_mol_of_atoms": 0.96, "density_g_per_cm3": 9.59, "volume_Å3_per_atom": 23.75, "magnetic_order": "ferromagnetic", "kind_of_order_is_decided_in_this_method": true, "net_moment_μB_per_formula_unit": 2.13, "formation_energy_with_spin_orbit_eV_per_atom": -0.16, "band_gap_with_spin_orbit_eV": 0.0, "dimensions_of_bonding": 3, "is_polar": false, "nearest_neighbours_Å": {"Cd–Cd": 2.86, "Th–Cd": 3.36}, "neighbours": {"Th": "12 Cd (4 at 3.36, 4 at 3.53 and 4 at 3.59 Å) and 4 Th at 3.84 Å", "Cd1": "8 Cd at 2.92 Å [cube]", "Cd2": "8 Cd (4 at 2.86 and 4 at 3.08 Å) and 4 Th at 3.59 Å [icosahedron]", "Cd3": "10 Cd at 2.92 to 3.37 Å and 3 Th at 3.53 Å", "Cd4": "9 Cd (3 at 2.86, 3 at 3.11 and 3 at 3.23 Å) and 3 Th at 3.36 Å [icosahedron]"}, "lowest_mixture_of_other_formulas": [{"formula": "Th3Cd11", "space_group": "Immm", "share_of_atoms": 0.944, "formation_energy_eV_per_atom": -0.179, "structure_is_from": "Alexandria"}, {"formula": "ThCd11", "space_group": "Pm-3m", "share_of_atoms": 0.056, "formation_energy_eV_per_atom": -0.122, "structure_is_from": "the Materials Project"}], "energy_above_that_mixture_meV_per_atom": 18}, "structure": {"cell": {"a": 14.019}, "sites": [["Th", "24e", 0.3063, 0, 0], ["Cd", "4a", 0, 0, 0], ["Cd", "24d", 0, 0.25, 0.25], ["Cd", "32f", 0.1203, 0.1203, 0.1203], ["Cd", "32f", 0.3315, 0.3315, 0.3315]], "relaxed_in": "r²SCAN", "before_relaxation": {"source": "a calculated one from the Materials Project", "space_group": "Fm-3m", "cell": {"a": 14.034}, "sites": [["Th", "24e", 0.3065, 0, 0], ["Cd", "4a", 0, 0, 0], ["Cd", "24d", 0, 0.25, 0.25], ["Cd", "32f", 0.1202, 0.1202, 0.1202], ["Cd", "32f", 0.3319, 0.3319, 0.3319]]}}, "notes_on_the_results": {"notes": ["The relaxed crystal is itself among the listed phases, one from the Materials Project, and the Materials Project or the COD lists a sample in its space group.", "DFT often gives a metal weak moments that the real one lacks, so this one's may not be real.", "Its states at the Fermi level have no value with spin–orbit coupling, since the ground state and the further runs with it and without it don't all have the same net moment, which may or may not be the coupling's doing."]}, "run_times": {"relaxation_and_ground_state": ["Our DFT code, r²SCAN single point, 12 runs: from 14 s (29 atoms, 4×4×4 k-mesh, light settings) to 13 min (29 atoms, 4×4×4 k-mesh, spin-polarised, light settings) on 4 vCPUs, summing to 47 min.", "Our DFT code, r²SCAN single point (29 atoms, 4×4×4 k-mesh, spin-polarised, light settings): 97 s on 16 vCPUs (AMD EPYC).", "Our DFT code, r²SCAN relaxation, 2 runs (29 atoms, 4×4×4 k-mesh, 5 steps): 39 s and 2.7 min (spin-polarised) on 4 vCPUs (Intel Xeon 6975P-C).", "Our DFT code, r²SCAN single point with band energies (29 atoms, 5×5×5 k-mesh, bands at 32 k-points, spin-polarised): 5 s on one H100 GPU.", "Our DFT code, r²SCAN single point with density of states, 2 runs (29 atoms, 3×3×3 k-mesh, 6×6×6 k-mesh for the density of states, spin-polarised): 55 to 56 s each on 4 vCPUs.", "Our DFT code, r²SCAN+SOC single point with density of states (29 atoms, 3×3×3 k-mesh, 6×6×6 k-mesh for the density of states): 8 s on one H100 GPU.", "Together these used 3.9 vCPU-hours and 14 s of an H100."]}}